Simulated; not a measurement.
{"formula": "MgMoF5", "space_group": "P2_1/c", "property": "electric field gradients and quadrupole couplings", "method": {"name": "r²SCAN+U (U = 2.7 eV on Mo)", "program": "dft", "known_error": "In our tests on 74 crystals, none a known magnet or with a U, 83 quadrupole couplings lay typically 10% from the measured ones, but small ones can be far off, and in four salts with nearly degenerate d orbitals Fe's Mössbauer splittings were mostly 1.6 to 3 times too large."}, "notes": ["The gradients are for atoms at rest. Vzz is the tensor's principal value of largest size. A coupling is the size of eQVzz/h, for the isotope's tabulated quadrupole moment Q (Stone, IAEA, INDC(NDS)-0833, 2021). A site's number counts its element's sites in the structure's order.", "The gradients are those of the magnetic state, whose order, uneven filling of the orbitals or slight distortion can give a site a gradient or an asymmetry that the structure's symmetry forbids. Where it makes a site's atoms differ, the largest is given. An NQR line leaves out the hyperfine field of that order, which would split it.", "The remaining notes are on the crystal's structure and ground state.", "The gap in r²SCAN+U may be too narrow, but a U on Mo or W can also open a gap in a crystal that is really a metal.", "r²SCAN+U can choose the wrong magnetic order, or give one to a crystal that really has none."], "caution": "Some of these results are doubtful; see the notes after them.", "values": {"sites": {"Mg": {"Vzz_1e21_V_per_m2": 2.16, "asymmetry": 0.87, "Vzz_axis": "at 84° to its shortest bond (to F)", "isotope": "25Mg", "quadrupole_coupling_size_MHz": 10.4, "highest_NQR_line_MHz": 2.81}, "Mo": {"Vzz_1e21_V_per_m2": 8.42, "asymmetry": 0.21, "isotope": "95Mo", "quadrupole_coupling_size_MHz": 4.48, "highest_NQR_line_MHz": 1.33}, "F1": {"Vzz_1e21_V_per_m2": 9.09, "asymmetry": 0.32}, "F2": {"Vzz_1e21_V_per_m2": 7.34, "asymmetry": 0.96}, "F3": {"Vzz_1e21_V_per_m2": 10.6, "asymmetry": 0.05}, "F4": {"Vzz_1e21_V_per_m2": 9.67, "asymmetry": 0.17}, "F5": {"Vzz_1e21_V_per_m2": -8.58, "asymmetry": 0.93}}}, "structure": {"cell": {"a": 5.073, "b": 10.119, "c": 7.653, "beta": 108.72}, "sites": [["Mg", "4e", -0.0239, -0.0078, 0.2845], ["Mo", "4e", 0.3959, 0.2407, 0.1319], ["F", "4e", 0.073, 0.1139, 0.1179], ["F", "4e", 0.1438, 0.1019, 0.5101], ["F", "4e", 0.2623, 0.6394, 0.8284], ["F", "4e", 0.3662, 0.586, 0.2499], ["F", "4e", 0.3492, 0.166, 0.8672]], "relaxed_in": "r²SCAN+U (U = 2.7 eV on Mo)", "starting_structure": "a calculated one from the Alexandria database"}, "ground_state": {"method": "r²SCAN+U", "program": "dft", "energy_above_hull_meV_per_atom": 75, "magnetic_order": "ferromagnetic", "kind_of_order_is_decided_in_this_method": false}, "notes_on_the_results": {"notes": ["Where the asymmetry is near 1, Vzz's sign and axis say little.", "The remaining notes are on the crystal's structure and ground state.", "Another structure of this formula, one from the Materials Project in space group C2/c, lies 5 meV per atom below the crystal.", "The magnetic order is undecided, since the lowest states are too close to rank with confidence.", "The gap depends on the order: in r²SCAN+U and on the same k-points, another state, with opposed spins and no net moment, has a gap that is 0.08 eV wider."]}, "run_times": {"this_property": ["r²SCAN+U single point with electric field gradients (28 atoms, 144 k-points, spin-polarised): 72 s on 16 vCPUs (AMD EPYC)."]}}